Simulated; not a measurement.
{"formula": "ScCu8Zn4", "space_group": "I4/mmm", "property": "orbital make-up of the electronic states", "method": {"name": "r²SCAN, with Löwdin's projections of the states", "program": "our DFT code", "known_error": "In our tests on 61 crystals, our DFT code and VASP agreed within 0.05 eV on a centre and 1 point on a share nine times in ten, but another choice of orbitals often changes a share by 10 to 60% of itself, and typically moves a centre by 0.1 eV, or by 0.3 for an early metal's d and 0.7 for a metal's p."}, "notes": ["Our DFT code projects the states on free atoms' orbitals, made orthogonal by Löwdin's method, and our own script averages over energy, so counts and shares are approximate.", "A shell's centre is the mean energy of the middle 80% of its filled states, over all its element's atoms, and its marks are the means around their 10% and 90% points. Its count includes its share of the bonds, so a formally empty shell has one too.", "In our tests against measurement (in arXiv:1505.05245 and arXiv:2007.11150), r²SCAN put the d states of Zn and Cd 1.6 to 3.2 eV too high.", "Energies are from the Fermi level, and states are counted down to −12 eV, or −17 for Sc 3d and Zn 3d. A shell may have gaps between its marks, so its centre is a mean and needn't be a level. Weight in a distant band can pull a mark far out, and the centre too.", "Densities of states are of both spins, and are converged to about 5%, except beside narrow peaks and in dips. Those at the Fermi level are averaged over about 0.1 eV, so beside a steep edge they take in its tail.", "The d shell of Sc is wide enough to take in part of the neighbours' states, so its weight in the filled states and at the Fermi level can be too high."], "caution": "Some of these results are doubtful; see the notes after them.", "values": {"filled_shells": {"Sc 3d": {"electrons_per_atom": 1.9, "centre_eV": -2.05, "lower_mark_eV": -5.7, "upper_mark_eV": -0.2}, "Cu 3d": {"electrons_per_atom": 9.8, "centre_eV": -3.15, "lower_mark_eV": -4.3, "upper_mark_eV": -2.2}, "Zn 3d": {"electrons_per_atom": 10.0, "centre_eV": -7.74, "lower_mark_eV": -8.3, "upper_mark_eV": -7.0}}, "states_at_the_fermi_level_per_eV_per_atom": 0.38, "mean_states_per_eV_per_atom_in_ranges_from_the_fermi_level": {"−1.5 to 0 eV": 0.36, "−0.3 to 0 eV": 0.39, "0 to 0.3 eV": 0.43, "0 to 1.5 eV": 0.37}, "shares_at_the_fermi_level_percent": {"Sc 3d": 22, "Cu 3d": 15, "Zn 3d": 1, "the rest": 62}, "states_at_the_fermi_level_per_eV_per_atom_of_its_element": {"Sc 3d": 1.09, "Cu 3d": 0.09, "Zn 3d": 0.01}}, "structure": {"cell": {"a": 8.429, "c": 4.802}, "sites": [["Sc", "2a", 0, 0, 0], ["Cu", "8i", 0.3551, 0, 0], ["Cu", "8j", 0.2849, 0.5, 0], ["Zn", "8f", 0.25, 0.25, 0.25]], "relaxed_in": "r²SCAN", "starting_structure": "a calculated one from the Alexandria database"}, "ground_state": {"method": "r²SCAN", "program": "our DFT code", "energy_above_hull_meV_per_atom": 55, "magnetic_order": "none"}, "notes_on_the_results": {"notes": ["Within 1.5 eV of the Fermi level the density of states, per eV and atom and averaged over about 0.1 eV, is highest (0.46) at +0.25 eV. Within 1.5 eV of the Fermi level it is lowest (0.20) at +1.45 eV.", "The rest of the states lies in shells that aren't named, such as most elements' outer s, or in no orbital, as between the atoms. At the Fermi level it is so large that the named shells are a poor description. Most metals' empty p shells aren't projected on, so their neighbours' counts and shares take in part of that weight."]}, "run_times": {"this_property": ["Our DFT code, r²SCAN single point with density of states (13 atoms, 9×9×9 k-mesh, 16×16×16 k-mesh for the density of states): 76 s on 16 vCPUs (Intel Xeon)."]}}